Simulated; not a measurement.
{"formula": "C32H36N8O2Tl2", "space_group": "P-1", "property": "band gap under pressure", "method": {"name": "r²SCAN+rVV10, from cells of slightly less and more volume with the shape and atoms relaxed, at 0 K", "program": "dft", "known_error": "In our tests of r²SCAN on nine mostly stiff crystals without moments, the gap's dE/d ln V was on average 1.0 eV from the measured one and its dE/dP 7 meV per GPa, though a soft crystal's error per GPa can be many times that."}, "notes": ["Its molecules, chains or layers are only weakly bound to one another, so the modulus, and any slope per GPa, is rough.", "The slopes leave out spin–orbit coupling, which can change them.", "The remaining notes are on the crystal's structure and ground state.", "The gap in r²SCAN+rVV10 is typically 20 to 30% too narrow, by our tests."], "structure": {"cell": {"a": 7.513, "b": 9.593, "c": 11.273, "alpha": 108.42, "beta": 97.54, "gamma": 91.74}, "sites": [["Tl", "2i", 0.2405, 0.0822, 0.4046], ["C", "2i", 0.0016, 0.8092, 0.0178], ["C", "2i", 0.0414, 0.9242, 0.1318], ["C", "2i", 0.0853, 0.6786, 0.0008], ["C", "2i", 0.1025, 0.461, 0.3537], ["C", "2i", 0.1656, 0.9089, 0.2292], ["C", "2i", 0.2079, 0.6627, 0.0986], ["C", "2i", 0.2328, 0.2484, 0.6855], ["C", "2i", 0.2491, 0.7776, 0.2125], ["C", "2i", 0.281, 0.3591, 0.8012], ["C", "2i", 0.3016, 0.2572, 0.5791], ["C", "2i", 0.3518, 0.8633, 0.709], ["C", "2i", 0.3961, 0.4794, 0.8101], ["C", "2i", 0.4179, 0.377, 0.5884], ["C", "2i", 0.4452, 0.8579, 0.8317], ["C", "2i", 0.4643, 0.4887, 0.7037], ["C", "2i", 0.4581, 0.0064, 0.937], ["O", "2i", 0.1264, 0.3083, 0.296], ["N", "2i", 0.1431, 0.8598, 0.5596], ["N", "2i", 0.1748, 0.8337, 0.6699], ["N", "2i", 0.2953, 0.9019, 0.5323], ["N", "2i", 0.429, 0.9062, 0.6247], ["H", "2i", 0.0265, 0.9754, 0.8556], ["H", "2i", 0.04, 0.521, 0.643], ["H", "2i", 0.0121, 0.2549, 0.2968], ["H", "2i", 0.0539, 0.5894, 0.9119], ["H", "2i", 0.0952, 0.1799, 0.0584], ["H", "2i", 0.1537, 0.5246, 0.2987], ["H", "2i", 0.1753, 0.5024, 0.4504], ["H", "2i", 0.1416, 0.156, 0.6798], ["H", "2i", 0.2274, 0.3504, 0.8836], ["H", "2i", 0.2723, 0.5606, 0.087], ["H", "2i", 0.346, 0.7637, 0.2874], ["H", "2i", 0.3234, 0.0457, 0.9442], ["H", "2i", 0.3703, 0.776, 0.8585], ["H", "2i", 0.4334, 0.5656, 0.9004], ["H", "2i", 0.4193, 0.1782, 0.1793], ["H", "2i", 0.4752, 0.3831, 0.5064], ["H", "2i", 0.4438, 0.4188, 0.2894], ["H", "2i", 0.4621, 0.9118, 0.0874]], "relaxed_in": "r²SCAN+rVV10", "starting_structure": "a measured one from the Crystallography Open Database"}, "values": {"gap_slope_with_pressure_meV_per_GPa": -146, "gap_slope_with_log_volume_eV": 1.87, "least_direct_gap_slope_with_log_volume_eV": 1.87, "hydrostatic_bulk_modulus_GPa": 12.8}, "ground_state": {"method": "r²SCAN+rVV10", "program": "dft", "energy_above_hull_meV_per_atom": 246, "band_gap_eV": 4.58, "band_gap_with_spin_orbit_eV": 4.54, "magnetic_order": "none"}, "notes_on_the_results": {"notes": ["With 2% less and more volume (steps of 0.02 in ln V), and the shape and atoms relaxed, the pressure changes by +0.28 and −0.23 GPa, which is a bulk modulus of 12.8 GPa. Each 1% of volume changes a by 0.30%, b by 0.50% and c by 0.27%, and the angles too.", "The r²SCAN+rVV10 gap changes by −37 meV when squeezed and by +38 meV when stretched, so dE/d ln V is 1.87 eV and dE/dP is −146.0 meV per GPa.", "The least direct gap changes by −37 meV when squeezed and by +38 meV when stretched, so its dE/d ln V is 1.87 eV and its dE/dP is −145.7 meV per GPa."]}, "run_times": {"this_property": ["r²SCAN+rVV10 relaxation in a fixed cell, 11 runs (80 atoms, 54 k-points): from 29 s (1 step) to 4.8 min (10 steps) on 16 vCPUs, summing to 21 min.", "r²SCAN+rVV10 single point with band energies, 3 runs (80 atoms, 18 k-points): from 22 s (bands at 49 k-points) to 34 s (bands at 50 k-points) on 16 vCPUs (AMD EPYC), summing to 83 s.", "Together these used 6.0 vCPU-hours."]}}